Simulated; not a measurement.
{"property": "binding energies and charge levels of a defect pair", "host": "zinc-blende CdTe", "formula": "CdTe", "space_group": "F-43m", "defect": "a vacancy of Cd next to a vacancy of Te", "symbol": "v_Cd–v_Te", "method": "The defects' values and the gaps are calculated by DFT, and not measured. The main ones are the hybrid HSE06's, with r²SCAN's beside them where those were obtained. The program is the DFT code, a plane-wave PAW code, at 420 eV, with one mean-value k-point in each supercell. In every functional the cell is held at r²SCAN's lattice, and the host's sites and the distances between them are r²SCAN's. At each charge r²SCAN relaxed many starts in the small cell (sites, bonds made or broken, spins and random moves), and the best of those in the main cell. HSE06 then relaxed the best few at the charges that might be stable, with further starts where a carrier might settle on one atom. Charged cells have Kumagai and Oba's correction (Phys. Rev. B 89, 195205), by our own code, with the static permittivity. Band edges are the perfect crystal's in the same functional, a hybrid's from a coarse mesh plus r²SCAN's change to a fine one, and they aren't shifted to the measured gap. As a check of the size, r²SCAN's lowest structures were relaxed again in the large cell. There is no spin–orbit coupling, dispersion term or vibrational energy. Each run's spin is collinear and fixed. Open shells with no net spin were tried only on dangling bonds in a covalent crystal, or where some moments had turned over by themselves. Holes on separate anions were mostly tried only with parallel spins, so their net spin is undecided.", "known_error": "Against 60 measured levels of pairs, most of them in Si and none a deep one in an oxide, this method's HSE06 missed by 0.09 eV on average and by at most 0.42, so close levels or spins may be in the wrong order, and 14 of the 60 came out metastable or at or beyond a band's edge. Against 18 measured binding energies HSE06 missed by 0.21 eV on average and by at most 0.74, nearly always binding too strongly. Other functionals' values weren't checked against measurements. Levels in wide-gap oxides and nitrides are probably less sure, since they move with the share of exact exchange. The large cell moved about 95% of r²SCAN's levels and bindings by 0.09 eV or less, though it tends to move a layered host's further. Searching 61 defects again, with three times the random moves, found a lower state in HSE06 for 5 of them, by 0.2 to 0.5 eV, and at 7 of 183 stable charges.", "definitions": "The two parts are nearest neighbours of their kinds of site, and an interstitial lies beside its partner or on an atom beside it. A binding energy is the separate parts' energy less the pair's, so it's positive where they attract. At a fixed charge the parts share it in the cheapest way that their counted states allow, which may leave a hole (h⁺) or an electron (e⁻) to the crystal. At a given Fermi level each has its own stable charge, and electrons come and go at that level. A neutral defect is the lowest of its neutral state and its charged ones with their carriers given to the crystal, at the band's edge or self-trapped. Each charge has the lowest sites, shape and spin that were found for it, so a level may join states on unlike sites. Levels are thermodynamic. Stable charges, structures and unlabelled values are HSE06's. A level at or just beyond an edge is of a localised state, and may lie inside the real gap, above all where HSE06's is too narrow. Another functional's values are for the same charges, from its own valence band, and may lie outside its own gap. They're left out where no such state was obtained in it, or its lowest isn't counted. A state isn't counted if a carrier has over 30% of its weight spread on the far half of the atoms, so shallow, hydrogen-like levels are missing, and such a donor or acceptor shows as charged across the gap. Nor is one in which the host breaks down at an extreme charge, by joining its anions with more holes than the parts bring or by further atoms leaving their sites, though most that have a milder charge's shape do count, as do most pairs with v_O at +2. Such states weren't searched in full. A state's energy is its cell's less the perfect cell's, with its electrons exchanged at the valence band's top and no reservoir for its atoms. Its nearest atoms are in Å from its middle. An atom's moment is the spin in its share of the cell, which can be a neighbour's dangling bond's. A small v is a vacancy.", "notes_with_values_in_HSE06_unless_they_name_another_method": ["Some of these results are doubtful; see the notes after them."], "band_gap_eV": {"HSE06": 1.51, "r2SCAN": 1.17}, "binding_energies": {"at_fixed_charge": [{"reaction": "v_Cd(0) + v_Te(+2) → v_Cd–v_Te(+2)", "binding_eV": {"HSE06": 0.74, "r2SCAN": 0.73, "r2SCAN_in_the_large_cell": 0.73}}, {"reaction": "v_Cd(-2) + v_Te(+2) → v_Cd–v_Te(0)", "binding_eV": {"HSE06": 1.62, "r2SCAN": 1.59, "r2SCAN_in_the_large_cell": 1.58}}], "by_fermi_level_in_HSE06": [{"fermi_level": "the valence band's top", "reaction": "v_Cd(0) + v_Te(+2) → v_Cd–v_Te(+2)", "doubt": "Undecided, since in HSE06 it would move by -0.5 eV with the rearranged states that aren't counted.", "binding_eV": {"HSE06": 0.74}}, {"fermi_level": "mid-gap", "reaction": "v_Cd(-2) + v_Te(+2) → v_Cd–v_Te(0)", "binding_eV": {"HSE06": 1.62}}, {"fermi_level": "the conduction band's bottom", "reaction": "v_Cd(-2) + v_Te(0) → v_Cd–v_Te(0) + 2 e⁻", "binding_eV": {"HSE06": 0.86}}], "between_neutral_defects_in_HSE06": {"binding_eV": {"HSE06": 2.8}, "with_their_carriers_in_the_crystal": []}}, "stable_charges_in_HSE06": [2, 0], "charge_transition_levels": [{"transition": "(+2/0)", "above_valence_band_eV": {"HSE06": 0.1, "r2SCAN": -0.2, "r2SCAN_in_the_large_cell": -0.21}, "below_conduction_band_in_HSE06_eV": 1.41}], "levels_of_metastable_charges_between": [{"transition": "(+2/+1)", "above_valence_band_eV": {"HSE06": 0.22}, "below_conduction_band_in_HSE06_eV": 1.3}], "parts_alone": {"v_Cd": {"stable_charges_in_HSE06": [0, -2], "charge_transition_levels": [{"transition": "(0/-2)", "above_valence_band_eV": {"HSE06": 0.54, "r2SCAN": 0.23, "r2SCAN_in_the_large_cell": 0.22}, "below_conduction_band_in_HSE06_eV": 0.97}], "levels_of_metastable_charges_between": [{"transition": "(0/-1)", "above_valence_band_eV": {"HSE06": 0.65, "r2SCAN": 0.14, "r2SCAN_in_the_large_cell": 0.12}, "below_conduction_band_in_HSE06_eV": 0.87}, {"transition": "(-1/-2)", "above_valence_band_eV": {"HSE06": 0.44, "r2SCAN": 0.32, "r2SCAN_in_the_large_cell": 0.32}, "below_conduction_band_in_HSE06_eV": 1.07}]}, "v_Te": {"stable_charges_in_HSE06": [2, 0], "charge_transition_levels": [{"transition": "(+2/0)", "above_valence_band_eV": {"HSE06": 1.13, "r2SCAN": 0.78, "r2SCAN_in_the_large_cell": 0.78}, "below_conduction_band_in_HSE06_eV": 0.38}], "levels_of_metastable_charges_between": [{"transition": "(+1/0)", "above_valence_band_eV": {"HSE06": 0.62, "r2SCAN": 0.27, "r2SCAN_in_the_large_cell": 0.27}, "below_conduction_band_in_HSE06_eV": 0.89}]}}, "states": [{"method": "HSE06", "charge": 2, "stable_for_fermi_levels_eV": [0.0, 0.1], "net_spin_μB": 0, "structure": "A 4-fold site of Te is empty. A 4-fold site of Cd is empty. The two empty sites are 2.84 Å apart. Of the host's other atoms, these have drawn together: Te–Te from 4.64 to 2.78 Å. Of the host's other atoms, these have drawn apart: Te–Cd from 2.84 to 4.28 Å and Cd–Te from 2.84 to 4.28 Å.", "energy_eV": {"HSE06": 15245.369}, "of_which_Kumagai_Oba_correction_eV": 0.135, "nearest_atoms": ["Te 1.78 0.18 2.51", "Te -0.18 -1.79 2.52", "Te 2.29 -2.29 -0.68", "Cd -2.86 2.86 1.23", "Cd -2.80 -1.23 -2.92", "Cd 1.23 2.80 -2.92", "Cd -2.75 -4.49 0.42", "Cd 4.49 2.75 0.42"], "next_state_found": {"method": "HSE06", "higher_by_eV": {"HSE06": 0.38}, "net_spin_μB": 0, "structure": "One Te lies between the sites, with 1 Te at 2.79 Å and 2 Cd at 3.06 Å. A 4-fold site of Te is empty, 2.59 Å from the Te. A 4-fold site of Cd is empty, 1.61 Å from the Te. A 4-fold site of Te is empty, 2.59 Å from the Te."}}, {"method": "HSE06", "charge": 1, "stable_for_fermi_levels_eV": null, "net_spin_μB": 1, "structure": "A 4-fold site of Te is empty. A 4-fold site of Cd is empty. The two empty sites are 2.84 Å apart. Its largest moments, in μB, are 0.48 on Te.", "energy_eV": {"HSE06": 15245.584}, "of_which_Kumagai_Oba_correction_eV": -0.03}, {"method": "HSE06", "charge": 0, "stable_for_fermi_levels_eV": [0.1, 1.51], "net_spin_μB": 0, "structure": "A 4-fold site of Te is empty. A 4-fold site of Cd is empty. The two empty sites are 2.84 Å apart.", "energy_eV": {"HSE06": 15245.575}, "of_which_Kumagai_Oba_correction_eV": 0, "nearest_atoms": ["Te 2.29 -2.29 -0.66", "Te -0.66 -2.29 2.29", "Te 2.29 0.66 2.29", "Cd 1.27 2.84 -2.84", "Cd -2.84 2.84 1.27", "Cd -2.84 -1.27 -2.84"]}, {"method": "HSE06", "charge": -1, "stable_for_fermi_levels_eV": null, "net_spin_μB": 1, "structure": "A 4-fold site of Te is empty. A 4-fold site of Cd is empty. The two empty sites are 2.84 Å apart. Its largest moments, in μB, are 0.31 on Cd and 0.30 on Cd.", "energy_eV": {"HSE06": 15247.752}, "of_which_Kumagai_Oba_correction_eV": 0.203}, {"method": "HSE06", "charge": -2, "stable_for_fermi_levels_eV": null, "net_spin_μB": 0, "structure": "A 4-fold site of Te is empty. A 4-fold site of Cd is empty. The two empty sites are 2.84 Å apart. Of the host's other atoms, these have drawn together: Cd–Cd from 4.64 to 2.83 Å.", "energy_eV": {"HSE06": 15248.807}, "of_which_Kumagai_Oba_correction_eV": 0.585}], "search": {"charges_tried": [-4, -3, -2, -1, 0, 1, 2, 3, 4], "r2SCAN_relaxations_in_the_small_cell": 449, "r2SCAN_relaxations_in_the_main_cell": 51, "HSE06_relaxations": 9}, "host_crystal": {"lattice": "relaxed in r²SCAN", "primitive_cell_Å": ["3.2787 -3.2787 0.0000", "-3.2787 0.0000 -3.2787", "3.2787 3.2787 0.0000"], "atoms_Å": ["Cd 0.0000 0.0000 0.0000", "Te 1.6394 -1.6394 -1.6393"], "static_permittivity_in_r2SCAN_xx_yy_zz": [10.7, 10.7, 10.7], "supercells": {"small": {"atoms": 64, "nearest_image_Å": 13.1}, "main": {"atoms": 216, "nearest_image_Å": 19.7, "matrix": [[-3, -6, -3], [-3, 0, 3], [-3, 0, -3]], "k_point": [0.23, -0.23, -0.25]}, "large": {"atoms": 304, "nearest_image_Å": 24.1}}}, "notes_on_the_results": {"notes_with_values_in_HSE06_unless_they_name_another_method": ["v_Cd(+2) has a state in which atoms of the host have joined or left their sites to take the further holes, which isn't counted. It would lie under the less positive charges for a Fermi level below 0.26 eV."]}, "run_times": ["search of many r²SCAN relaxations, four at a time, in the small cell, 15 runs (62 to 63 atoms): 2,262 to 12,008 s each on 16 vCPUs (AMD EPYC, Intel Xeon).", "r²SCAN relaxation, in the main cell, 53 runs: 7 to 48 s each on one H100.", "HSE06 band edges, in the primitive cell (2 atoms): 16 s on 32 vCPUs (AMD EPYC).", "r²SCAN band edges, in the primitive cell, 2 runs (2 atoms): 8 to 29 s each on 32 vCPUs (AMD EPYC).", "HSE06 relaxation, in the main cell, 10 runs: 29 to 123 s each on one H100.", "r²SCAN relaxation, in the large cell, 4 runs: 12 to 20 s each on one H100."]}